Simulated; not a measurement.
{"formula": "Hg2CdZnS4", "space_group": "I-42m", "property": "point defect", "of": {"defect": "Cd on Zn's site"}, "method": {"name": "r²SCAN supercell at one k-point, searched from several starting structures in PBEsol, corrected for its size, and set against HSE06's band edges", "program": "VASP 6.6.1, with our DFT code for the band edges and the permittivity, and pydefect 0.10.1 for the correction"}, "notes": ["Charges from +2 to −2 were calculated, in a supercell of 48 atoms whose images lie 10.8 Å apart. There, at one mean-value k-point, away from Γ, VASP relaxed 17 defect structures with PBEsol, and then, with r²SCAN, the best at each charge that the defect held. A relaxation stops, often at its first step in the second functional, once it is predicted to gain under 4 meV more in the first or 8 meV in the second, and that gain is counted. One that runs out of steps may have up to 50 meV left. The size correction (after Kumagai and Oba) uses a static permittivity of 12.9 to 16.5 by axis.", "An electron that might trap itself beside it wasn't sought. Only the nearest neighbours are listed, so longer bonds may be left out."], "caution": "The crystal's structure or ground state is in some doubt; see the notes after the results.", "structure": {"cell": {"a": 5.783, "c": 11.514}, "sites": [["Hg", "4d", 0, 0.5, 0.25], ["Cd", "2a", 0, 0, 0], ["Zn", "2b", 0, 0, 0.5], ["S", "8i", 0.2349, 0.2349, 0.3835]], "relaxed_in": "r²SCAN", "starting_structure": "a calculated one from the Alexandria database"}, "values": {"host_band_gap_eV": 1.37, "stable_charges": [0], "transition_levels": [], "formation_energy_with_fermi_level_at_valence_band_top_eV": {"+2": 0.31, "0": 0.08}, "formation_energy_with_fermi_level_in_mid_gap_eV": 0.08, "growth_for_these_energies": {"favours_the_defect": "most", "chemical_potentials_from_elements_at_0_K_eV": {"Cd": -1.14, "Zn": -1.48}, "in_equilibrium_with": ["the phases into which the crystal would decompose, in its place", "solid CdS from the Materials Project", "solid ZnS from the Materials Project"]}}, "ground_state": {"method": "r²SCAN", "program": "our DFT code", "energy_above_hull_meV_per_atom": 24, "magnetic_order": "none"}, "repeats": [{"of": "the study of a defect", "report": ["With r²SCAN, our DFT code recomputed the charge states that are stable or nearly so, on VASP's structures, with its own PAW files and elemental energies. The conditions of growth, the permittivity and HSE06's shift of the band edges weren't recomputed. Our DFT code's orbitals weren't examined, so VASP's runs decide which states count, and which of them move with a band edge. VASP's values are in brackets. Counting from the valence-band top, it has no level in the gap. The defect's formation energy in mid-gap is 0.04 eV (0.08 eV).", "VASP finds no donor level, and the states that our DFT code repeated give none. VASP finds no acceptor level, and the states that our DFT code repeated give none."], "run_times": {"this_calculation": ["Our DFT code, r²SCAN single point, 3 runs (48 atoms, 1 k-point): from 13 s to 19 s (charged cell) on 4 vCPUs (AMD EPYC), summing to 51 s.", "pydefect, finite-size charge corrections: 2 s on 4 vCPUs (AMD EPYC).", "Our DFT code, r²SCAN single point with band energies (8 atoms, 5×5×5 k-mesh, bands at 26 k-points): 11 s on 4 vCPUs (AMD EPYC).", "Together these used 4.3 vCPU-minutes."]}}], "notes_on_the_results": {"notes": ["Aligned by the mean electrostatic potential, HSE06's valence-band top lies 0.37 eV below r²SCAN's, and its conduction-band bottom 0.24 eV above r²SCAN's, whose gap is 0.76 eV with the supercell's settings. These values leave out spin–orbit coupling, which hardly changes the ground state's gap. Unless it is said below, a deep level stays put while those edges move, so its depth changes by that edge's shift.", "The defect is neutral at every Fermi level, with no level in the gap. No positive state was found to be stable in the gap (though the crossing (+2/0) lies only 0.11 eV inside the valence band).", "At a charge of 0, it has 4 S at 2.51 Å, where Zn had 4 S at 2.34 Å.", "At a charge of +2 it or the atoms near it can rearrange, but the best such structure that was found misses being stable by 0.23 eV where it comes nearest: it has 4 S at 2.42 to 2.66 Å, where Zn had 4 S at 2.34 Å, and lies 0.7 Å off the site, and 2 S atoms have moved 0.9 Å off their sites, and two S have formed a bond of 2.12 Å.", "These energies put the crystal 24 meV per atom above its competing phases of other formulas, which is within the functional's error, so it is taken as level with them, which narrows the chemical potentials' range or fixes them.", "The remaining notes are on the crystal's structure and ground state.", "Without spin–orbit coupling, a narrow gap in r²SCAN of a compound of Sb, Te, Hg or Tl can be too wide as well as too narrow."], "on_the_method": {"known_error": "This sort of defect wasn't checked systematically, but donors' levels deeper than 0.1 eV were 0.4 eV from measured ones on average, and anion vacancies' 0.6 eV; formation energies were 0.5 eV off for Schottky and Frenkel pairs, nearly all in halides, and a like calculation of neutral oxygen vacancies was 0.8 eV off."}}, "run_times": {"this_property": ["Our DFT code, HSE06 single point (8 atoms, 75 k-points): 32 s on 16 vCPUs (AMD EPYC).", "Our DFT code, r²SCAN single point with band energies (8 atoms, 5×5×5 k-mesh, bands at 4 k-points): 8 s on 4 vCPUs (AMD EPYC).", "Our DFT code, r²SCAN DFPT Γ-point phonons, permittivity and Born charges with their ground state (8 atoms, 200 k-points, further k-points of its own for the field's response): 52 s on 16 vCPUs (AMD EPYC).", "pydefect, finite-size charge corrections, 14 runs: 2 to 3 s each on 4 vCPUs, summing to 35 s.", "Its runs, timed or not, include those on the perfect crystal, and any on an element, but not those behind its hull of competing phases."]}}